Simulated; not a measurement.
{"material": "Si₀.₃₁₂₅Ge₀.₆₈₇₅/Si₀.₁₅₆₂₅Ge₀.₈₄₃₇₅ on Ge(001)", "family": "junctions of silicon, germanium and tin", "design": {"substrate": "Ge", "face": "001", "first": "Si0.3125Ge0.6875", "second": "Si0.15625Ge0.84375"}, "junction": "Si₀.₃₁₂₅Ge₀.₆₈₇₅/Si₀.₁₅₆₂₅Ge₀.₈₄₃₇₅ on Ge(001)", "substrate": "Ge", "face": "001", "method": "VASP. Each layer is strained to the substrate's lattice and relaxed in r²SCAN+rVV10. Its band edges are HSE06's, plus the shift that spin–orbit coupling gives the valence edge in r²SCAN. A superlattice of the two, relaxed in r²SCAN, lines them up. An alloy's conduction edge is the centre of its lowest unfolded valley. Its valence edge comes from the centre of its cell's three top levels, split again by the standard three-band formula, with its parents' calculated splitting under this strain and the cell's own strength of spin–orbit coupling.", "check_against_measurements": {"summary": "Against 19 measured junctions on (001), the barrier for holes missed by 0.10 eV on average, which passed narrowly. Most were measured by only one laboratory each, 17 have pure silicon as one side, and only three differ in tin, by up to 10%. The four barriers for electrons all join silicon to alloys with at most 35% germanium, so those in germanium-rich or tin alloys are unchecked, as are junctions of germanium with its tin alloys, the (110) face and the gaps.", "properties": {"barrier for holes": {"bar": "met", "least_change_taken_as_resolved": "0.2 eV"}, "barrier for electrons": {"bar": "missed, with only four measured junctions against the six needed, though those were 0.05 eV off on average", "least_change_taken_as_resolved": "0.2 eV"}}}, "limits": "The atoms are at rest and the interfaces abrupt. Each layer is taken as coherent and uniform, whether or not it could be grown so. This method's gaps are mostly too small, by up to about 0.3 eV in cubic III–V compounds, 0.5 in cubic II–VI ones and 0.9 in ZnO, so it can close a narrow gap that is really open. Against the centre of the top levels in cells of 256 atoms, in r²SCAN without spin–orbit coupling, an alloy's valence edge was mostly within 0.04 eV, but up to 0.12 too low in alloys of very unlike anions, whose highest, partly localised level lay up to 0.18 above it. The small cell also mixes the valleys, so the conduction edge can lie 0.3 eV above the cell's lowest level, and is then uncertain by about 0.1.", "definition": "A barrier is the step in energy that a carrier meets in passing from the first layer into the second, as the mean of the superlattice's two interfaces. For electrons it is the second layer's conduction edge less the first's, and for holes the first layer's valence edge less the second's.", "barriers_eV": {"HSE06": {"electrons": 0.18, "holes": -0.065}, "HSE06 with spin–orbit coupling": {"electrons": 0.18, "holes": -0.089}}, "alignment_as_calculated": "of type II, with electrons in the first layer and holes in the second, whose edges lie 0.66 eV apart, though its smaller barrier is near enough to zero for the method's error to change the type", "first_layer": {"material": "Si0.3125Ge0.6875", "cell": "one special quasirandom structure of 32 atoms", "unstrained_a_by_Vegards_law_A": 5.582, "mean_strain_in_plane_percent": 1.22, "strain_along_growth_axis_percent": -1.11, "mean_tensile_stress_in_plane_GPa": 2.0, "mean_bond_lengths_A": {"Ge–Ge": 2.453, "Si–Ge": 2.413, "Si–Si": 2.375}, "band_gap_eV": {"HSE06": 0.791, "HSE06 with spin–orbit coupling": 0.753}, "HSE06_valleys_above_conduction_edge_eV": {"Δ": [0.24, 0.24, 0.0], "X": [0.36, 0.34, 0.11], "L": [0.24, 0.24, 0.24, 0.25], "Γ": [0.84]}, "splitting_of_top_two_valence_bands_from_its_parents_under_this_strain_eV": 0.125, "small_cells_own_highest_level_above_the_valence_edge_eV": 0.003, "structure_before_relaxing": {"cell_A": [[7.99, 0.0, 0.0], [0.0, 7.99, 0.0], [0.0, 0.0, 11.038]], "symbols": ["Si", "Si", "Ge", "Ge", "Si", "Ge", "Si", "Si", "Si", "Ge", "Ge", "Ge", "Ge", "Ge", "Si", "Ge", "Ge", "Ge", "Ge", "Si", "Ge", "Ge", "Ge", "Ge", "Ge", "Ge", "Ge", "Ge", "Ge", "Ge", "Si", "Si"], "positions_A": [[0.0, 0.0, 0.69], [1.998, 0.0, 2.07], [1.998, 1.998, 3.449], [0.0, 1.998, 4.829], [0.0, 0.0, 6.209], [1.998, 0.0, 7.588], [1.998, 1.998, 8.968], [0.0, 1.998, 10.348], [0.0, 3.995, 0.69], [1.998, 3.995, 2.07], [1.998, 5.993, 3.449], [0.0, 5.993, 4.829], [0.0, 3.995, 6.209], [1.998, 3.995, 7.588], [1.998, 5.993, 8.968], [0.0, 5.993, 10.348], [3.995, 0.0, 0.69], [5.993, 0.0, 2.07], [5.993, 1.998, 3.449], [3.995, 1.998, 4.829], [3.995, 0.0, 6.209], [5.993, 0.0, 7.588], [5.993, 1.998, 8.968], [3.995, 1.998, 10.348], [3.995, 3.995, 0.69], [5.993, 3.995, 2.07], [5.993, 5.993, 3.449], [3.995, 5.993, 4.829], [3.995, 3.995, 6.209], [5.993, 3.995, 7.588], [5.993, 5.993, 8.968], [3.995, 5.993, 10.348]]}, "structure_after_relaxing": {"cell_A": [[7.99, 0.0, 0.0], [0.0, 7.99, 0.0], [0.0, 0.0, 11.04]], "symbols": ["Si", "Si", "Ge", "Ge", "Si", "Ge", "Si", "Si", "Si", "Ge", "Ge", "Ge", "Ge", "Ge", "Si", "Ge", "Ge", "Ge", "Ge", "Si", "Ge", "Ge", "Ge", "Ge", "Ge", "Ge", "Ge", "Ge", "Ge", "Ge", "Si", "Si"], "positions_A": [[0.03, 0.026, 0.678], [1.975, 0.001, 2.035], [2.017, 1.966, 3.438], [0.004, 1.967, 4.86], [0.004, -0.007, 6.237], [1.97, 0.003, 7.625], [1.962, 1.994, 8.997], [0.031, 1.994, 10.377], [0.006, 3.969, 0.658], [1.97, 3.994, 2.042], [1.981, 6.024, 3.413], [0.009, 6.025, 4.854], [0.008, 4.004, 6.231], [1.997, 3.992, 7.648], [2.016, 5.997, 8.991], [0.005, 5.995, 10.357], [3.965, -0.031, 0.671], [6.017, 0.006, 2.03], [5.973, 1.992, 3.462], [3.99, 1.992, 4.825], [3.99, 0.027, 6.212], [6.018, -0.024, 7.603], [6.03, 1.989, 9.003], [3.965, 1.989, 10.327], [3.991, 4.025, 0.649], [6.021, 3.989, 2.036], [6.01, 5.997, 3.436], [3.987, 5.998, 4.815], [3.984, 3.968, 6.204], [5.99, 4.019, 7.623], [5.975, 6.001, 8.997], [3.991, 6.001, 10.307]]}}, "second_layer": {"material": "Si0.15625Ge0.84375", "cell": "one special quasirandom structure of 32 atoms", "unstrained_a_by_Vegards_law_A": 5.616, "mean_strain_in_plane_percent": 0.61, "strain_along_growth_axis_percent": -0.6, "mean_tensile_stress_in_plane_GPa": 1.0, "mean_bond_lengths_A": {"Ge–Ge": 2.449, "Si–Ge": 2.409, "Si–Si": 2.371}, "band_gap_eV": {"HSE06": 0.906, "HSE06 with spin–orbit coupling": 0.844}, "HSE06_valleys_above_conduction_edge_eV": {"L": [0.0, 0.01, 0.0, 0.01], "Δ": [0.13, 0.13, 0.0], "X": [0.24, 0.26, 0.14], "Γ": [0.35]}, "splitting_of_top_two_valence_bands_from_its_parents_under_this_strain_eV": 0.058, "small_cells_own_highest_level_above_the_valence_edge_eV": 0.003, "structure_before_relaxing": {"cell_A": [[7.99, 0.0, 0.0], [0.0, 7.99, 0.0], [0.0, 0.0, 11.168]], "symbols": ["Si", "Ge", "Ge", "Ge", "Si", "Ge", "Ge", "Ge", "Ge", "Ge", "Ge", "Ge", "Si", "Ge", "Ge", "Ge", "Ge", "Ge", "Si", "Si", "Ge", "Ge", "Ge", "Ge", "Ge", "Ge", "Ge", "Ge", "Ge", "Ge", "Ge", "Ge"], "positions_A": [[0.0, 0.0, 0.698], [1.998, 0.0, 2.094], [1.998, 1.998, 3.49], [0.0, 1.998, 4.886], [0.0, 0.0, 6.282], [1.998, 0.0, 7.678], [1.998, 1.998, 9.074], [0.0, 1.998, 10.47], [0.0, 3.995, 0.698], [1.998, 3.995, 2.094], [1.998, 5.993, 3.49], [0.0, 5.993, 4.886], [0.0, 3.995, 6.282], [1.998, 3.995, 7.678], [1.998, 5.993, 9.074], [0.0, 5.993, 10.47], [3.995, 0.0, 0.698], [5.993, 0.0, 2.094], [5.993, 1.998, 3.49], [3.995, 1.998, 4.886], [3.995, 0.0, 6.282], [5.993, 0.0, 7.678], [5.993, 1.998, 9.074], [3.995, 1.998, 10.47], [3.995, 3.995, 0.698], [5.993, 3.995, 2.094], [5.993, 5.993, 3.49], [3.995, 5.993, 4.886], [3.995, 3.995, 6.282], [5.993, 3.995, 7.678], [5.993, 5.993, 9.074], [3.995, 5.993, 10.47]]}, "structure_after_relaxing": {"cell_A": [[7.99, 0.0, 0.0], [0.0, 7.99, 0.0], [0.0, 0.0, 11.165]], "symbols": ["Si", "Ge", "Ge", "Ge", "Si", "Ge", "Ge", "Ge", "Ge", "Ge", "Ge", "Ge", "Si", "Ge", "Ge", "Ge", "Ge", "Ge", "Si", "Si", "Ge", "Ge", "Ge", "Ge", "Ge", "Ge", "Ge", "Ge", "Ge", "Ge", "Ge", "Ge"], "positions_A": [[-0.005, 0.009, 0.712], [1.97, 0.006, 2.082], [2.013, 1.993, 3.518], [-0.028, 1.998, 4.908], [-0.004, 0.005, 6.274], [1.973, 0.009, 7.64], [1.983, 1.993, 9.065], [-0.0, 1.969, 10.492], [-0.005, 3.986, 0.712], [1.997, 3.99, 2.106], [1.984, 5.998, 3.495], [-0.001, 5.993, 4.932], [-0.004, 3.99, 6.275], [1.969, 3.986, 7.647], [1.987, 5.997, 9.059], [-0.005, 6.021, 10.498], [4.0, 0.004, 0.703], [6.02, 0.032, 2.107], [5.979, 1.993, 3.517], [4.022, 1.993, 4.856], [4.001, 0.032, 6.251], [6.018, 0.004, 7.647], [6.007, 1.993, 9.065], [3.995, 1.997, 10.453], [3.999, 3.991, 0.703], [5.992, 3.963, 2.129], [6.006, 5.997, 3.495], [3.996, 5.997, 4.877], [4.0, 3.963, 6.251], [6.022, 3.991, 7.654], [6.003, 5.997, 9.059], [3.999, 5.993, 10.459]]}}, "superlattice_before_relaxing": {"cell_A": [[7.99, 0.0, 0.0], [0.0, 7.99, 0.0], [0.0, 0.0, 33.307]], "symbols": ["Si", "Si", "Ge", "Ge", "Si", "Ge", "Si", "Si", "Si", "Ge", "Ge", "Ge", "Ge", "Ge", "Si", "Ge", "Ge", "Ge", "Ge", "Si", "Ge", "Ge", "Ge", "Ge", "Ge", "Ge", "Ge", "Ge", "Ge", "Ge", "Si", "Si", "Si", "Si", "Ge", "Ge", "Si", "Ge", "Ge", "Ge", "Ge", "Ge", "Ge", "Si", "Ge", "Ge", "Ge", "Ge", "Si", "Ge", "Ge", "Ge", "Si", "Ge", "Ge", "Ge", "Ge", "Ge", "Ge", "Ge", "Si", "Ge", "Ge", "Ge", "Ge", "Ge", "Si", "Si", "Ge", "Ge", "Ge", "Ge", "Ge", "Ge", "Ge", "Ge", "Ge", "Ge", "Ge", "Ge", "Si", "Ge", "Ge", "Ge", "Ge", "Ge", "Ge", "Ge", "Ge", "Ge", "Si", "Si", "Ge", "Ge", "Ge", "Ge"], "positions_A": [[0.03, 0.026, 0.678], [1.975, 0.001, 2.035], [2.017, 1.966, 3.438], [0.004, 1.967, 4.86], [0.004, 7.984, 6.237], [1.97, 0.003, 7.625], [1.962, 1.994, 8.997], [0.031, 1.994, 10.377], [0.006, 3.969, 0.658], [1.97, 3.994, 2.042], [1.981, 6.024, 3.413], [0.009, 6.025, 4.854], [0.008, 4.004, 6.231], [1.997, 3.992, 7.648], [2.016, 5.997, 8.991], [0.005, 5.995, 10.357], [3.965, 7.96, 0.671], [6.017, 0.006, 2.03], [5.973, 1.992, 3.462], [3.99, 1.992, 4.825], [3.99, 0.027, 6.212], [6.018, 7.966, 7.603], [6.03, 1.989, 9.003], [3.965, 1.989, 10.327], [3.991, 4.025, 0.649], [6.021, 3.989, 2.036], [6.01, 5.997, 3.436], [3.987, 5.998, 4.815], [3.984, 3.968, 6.204], [5.99, 4.019, 7.623], [5.975, 6.001, 8.997], [3.991, 6.001, 10.307], [0.03, 0.026, 11.718], [1.975, 0.001, 13.075], [2.017, 1.966, 14.478], [0.004, 1.967, 15.9], [0.006, 3.969, 11.698], [1.97, 3.994, 13.082], [1.981, 6.024, 14.453], [0.009, 6.025, 15.894], [3.965, 7.96, 11.711], [6.017, 0.006, 13.07], [5.973, 1.992, 14.502], [3.99, 1.992, 15.865], [3.991, 4.025, 11.689], [6.021, 3.989, 13.076], [6.01, 5.997, 14.476], [3.987, 5.998, 15.855], [7.985, 0.009, 17.272], [1.97, 0.006, 18.642], [2.013, 1.993, 20.078], [7.963, 1.998, 21.468], [7.986, 0.005, 22.834], [1.973, 0.009, 24.2], [1.983, 1.993, 25.625], [7.99, 1.969, 27.052], [7.985, 3.986, 17.272], [1.997, 3.99, 18.666], [1.984, 5.998, 20.055], [7.989, 5.993, 21.492], [7.986, 3.99, 22.835], [1.969, 3.986, 24.207], [1.987, 5.997, 25.619], [7.986, 6.021, 27.058], [4.0, 0.004, 17.263], [6.02, 0.032, 18.667], [5.979, 1.993, 20.077], [4.022, 1.993, 21.416], [4.001, 0.032, 22.811], [6.018, 0.004, 24.207], [6.007, 1.993, 25.625], [3.995, 1.997, 27.013], [3.999, 3.991, 17.263], [5.992, 3.963, 18.69], [6.006, 5.997, 20.055], [3.996, 5.997, 21.437], [4.0, 3.963, 22.811], [6.022, 3.991, 24.214], [6.003, 5.997, 25.619], [3.999, 5.993, 27.019], [7.985, 0.009, 28.437], [1.97, 0.006, 29.807], [2.013, 1.993, 31.243], [7.963, 1.998, 32.633], [7.985, 3.986, 28.437], [1.997, 3.99, 29.831], [1.984, 5.998, 31.22], [7.989, 5.993, 32.657], [4.0, 0.004, 28.428], [6.02, 0.032, 29.831], [5.979, 1.993, 31.242], [4.022, 1.993, 32.581], [3.999, 3.991, 28.428], [5.992, 3.963, 29.854], [6.006, 5.997, 31.22], [3.996, 5.997, 32.602]]}, "superlattice_after_relaxing": {"cell_A": [[7.99, 0.0, 0.0], [0.0, 7.99, 0.0], [0.0, 0.0, 33.307]], "symbols": ["Si", "Si", "Ge", "Ge", "Si", "Ge", "Si", "Si", "Si", "Ge", "Ge", "Ge", "Ge", "Ge", "Si", "Ge", "Ge", "Ge", "Ge", "Si", "Ge", "Ge", "Ge", "Ge", "Ge", "Ge", "Ge", "Ge", "Ge", "Ge", "Si", "Si", "Si", "Si", "Ge", "Ge", "Si", "Ge", "Ge", "Ge", "Ge", "Ge", "Ge", "Si", "Ge", "Ge", "Ge", "Ge", "Si", "Ge", "Ge", "Ge", "Si", "Ge", "Ge", "Ge", "Ge", "Ge", "Ge", "Ge", "Si", "Ge", "Ge", "Ge", "Ge", "Ge", "Si", "Si", "Ge", "Ge", "Ge", "Ge", "Ge", "Ge", "Ge", "Ge", "Ge", "Ge", "Ge", "Ge", "Si", "Ge", "Ge", "Ge", "Ge", "Ge", "Ge", "Ge", "Ge", "Ge", "Si", "Si", "Ge", "Ge", "Ge", "Ge"], "positions_A": [[0.021, 0.016, 0.706], [1.981, 0.022, 2.036], [2.013, 1.966, 3.46], [0.005, 1.966, 4.882], [0.006, 7.977, 6.242], [1.968, 0.001, 7.635], [1.96, 1.993, 9.004], [0.032, 1.994, 10.383], [-0.004, 3.98, 0.683], [1.976, 3.973, 2.04], [1.993, 6.024, 3.395], [0.015, 6.025, 4.842], [0.011, 4.01, 6.236], [1.996, 3.993, 7.657], [2.016, 5.996, 8.998], [0.005, 5.995, 10.36], [3.973, 8.028, 0.669], [6.011, 0.013, 2.051], [5.978, 1.993, 3.487], [3.989, 1.992, 4.839], [3.987, 0.026, 6.222], [6.019, 7.963, 7.607], [6.032, 1.989, 9.008], [3.963, 1.989, 10.334], [4.002, 3.96, 0.645], [6.016, 3.982, 2.056], [5.996, 5.997, 3.446], [3.979, 5.997, 4.827], [3.982, 3.968, 6.215], [5.991, 4.021, 7.629], [5.975, 6.0, 9.002], [3.991, 6.001, 10.308], [0.032, 0.024, 11.72], [1.973, -0.006, 13.081], [2.019, 1.964, 14.469], [0.004, 1.964, 15.879], [0.007, 3.971, 11.701], [1.968, 4.001, 13.089], [1.973, 6.026, 14.478], [-0.006, 6.025, 15.924], [3.962, 7.955, 11.714], [6.018, 0.004, 13.067], [5.97, 1.992, 14.491], [3.99, 1.991, 15.853], [3.989, 4.029, 11.693], [6.022, 3.991, 13.074], [6.015, 5.998, 14.476], [3.999, 5.998, 15.858], [7.983, 0.018, 17.285], [1.976, 0.013, 18.64], [2.016, 1.993, 20.081], [7.962, 1.999, 21.465], [7.987, 0.002, 22.824], [1.973, 0.007, 24.194], [1.984, 1.994, 25.618], [7.99, 1.97, 27.045], [7.989, 3.977, 17.274], [2.003, 3.982, 18.661], [1.991, 5.997, 20.042], [7.989, 5.991, 21.474], [7.987, 3.993, 22.826], [1.969, 3.988, 24.201], [1.988, 5.997, 25.614], [7.985, 6.02, 27.051], [4.001, 0.032, 17.247], [6.013, 0.041, 18.666], [5.976, 1.996, 20.079], [4.022, 1.994, 21.418], [4.001, 0.03, 22.806], [6.02, 0.003, 24.199], [6.008, 1.993, 25.617], [3.997, 1.998, 27.008], [3.994, 3.962, 17.235], [5.985, 3.954, 18.676], [5.999, 5.994, 20.039], [3.996, 5.996, 21.431], [4.001, 3.966, 22.808], [6.024, 3.993, 24.206], [6.003, 5.997, 25.612], [4.001, 5.993, 27.013], [7.986, 0.008, 28.428], [1.969, 0.004, 29.799], [2.014, 1.993, 31.23], [7.966, 1.993, 32.623], [7.982, 3.987, 28.432], [1.996, 3.991, 29.823], [1.981, 5.998, 31.214], [7.995, 5.998, 32.666], [4.0, 0.003, 28.421], [6.022, 0.031, 29.823], [5.98, 1.986, 31.237], [4.02, 1.988, 32.568], [4.003, 3.993, 28.426], [5.994, 3.966, 29.86], [6.01, 6.005, 31.225], [3.992, 6.004, 32.595]]}, "run_times": ["r²SCAN+rVV10 relaxation of a strained layer in VASP, 2 runs (32 atoms): 1,433 to 2,199 s each on 16 vCPUs (AMD EPYC, Intel Xeon).", "r²SCAN and HSE06 levels of a strained layer in VASP, 2 runs (32 atoms): 2,738 to 3,669 s each on 16 vCPUs (AMD EPYC).", "r²SCAN levels of a strained layer, without and with spin–orbit coupling, in VASP, 2 runs (32 atoms): 816 to 1,397 s each on 16 vCPUs (AMD EPYC).", "r²SCAN relaxation of the superlattice in VASP (96 atoms): 1,138 s on 60 vCPUs (AMD EPYC)."]}